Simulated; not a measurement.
{"step": "NH2* + O* → NH* + OH*", "face": "η₂-CuAl(001)", "about": "Part of a network of reactions for the thermal atomic layer deposition of CuAl on itself. The slab was cut from the crystal at rev-vdW-DF2's lattice (a = 12.064, b = 4.085, c = 6.914 Å), and is 11.3 Å thick, with its lowest 70% of atoms held and Al and Cu outermost. That cell is monoclinic, with β = 124.9°. In rev-vdW-DF2 it had the lowest surface energy of 43 endings of 6 low-index faces that aren't polar, each in its smallest cell, at chemical potentials midway between those of the film's equilibria with its two neighbouring solids. In rev-vdW-DF2's tests of this slab with Cl, CO and an adatom, a finer k-mesh than the energies' moved an energy of adsorption by up to 0.02 eV (1.6%), a wider cell (where the site was the same) by 0.01 eV (1.1%), and more held layers by 0.05 eV (3.6%), where the percentages are of those energies' mean size. The film is taken to be this form of the crystal, though it may grow in another, or be amorphous.", "method": "Plane-wave PAW DFT in our DFT code. rev-vdW-DF2 made the structures and vibrations, from starts that learned potentials proposed, and r²SCAN+rVV10, optB88-vdW and RPBE are single points on those structures. optB88-vdW is close kin to rev-vdW-DF2, so their agreement shows little, and RPBE has no dispersion, so it binds large fragments too weakly. A star marks what is adsorbed. Each fragment is alone in its cell on a clean face, where a film that grows is crowded and rough. Energies are electronic, with no zero-point energy unless they say so. The slab is Al60Cu55, with its lowest 80 atoms held, in a cell of 1.23 nm² by 27.5 Å, with a dipole correction. Its k-mesh is 2×2 shifted for structures and 3×3 shifted for energies, which are extrapolated from a Gaussian smearing of 0.2 eV. Each energy had a search for lower electronic states. rev-vdW-DF2's also tested for a magnet, and the other methods have spin only where it found one. Wavenumbers are with the slab held still, so by the reduced mass the stretch of a bond to one of its atoms is too low, by up to about half where that atom is much the lighter. Reactants and products are each at their lowest found, and apart, from runs that aren't among those timed here. Atoms count as bonded within 1.22 times the sum of their covalent radii plus 0.1 Å, and hollows of different stacking aren't told apart.", "search": "The learned potential PET-MAD began 18 scans and 40 guesses with the bonds half made, and refined the lowest, which it also tried at 24 other places. Another learned potential climbed from 32 copies of the lowest tops. DFT tried 2 of the lowest paths, and a lower one may exist. Moves between sites and conformers are taken to be faster than the step. One calculator jumped between all these structures, which is the likely cause of any warning on its trajectory's energy.", "known_errors": ["Against 15 barriers of small molecules on Ru, Rh, Ir and NiAl, derived from measurements (three are those of functionals that match molecular beams, one of them RPBE), the mean absolute error was 0.41 eV (46% of the mean size) in rev-vdW-DF2, 0.50 (55%) in r²SCAN+rVV10, 0.35 (39%) in optB88-vdW and 0.16 (18%) in RPBE. On average rev-vdW-DF2 put the 7 from the gas 0.56 eV (77%) too low, the 5 splittings on the surface 0.29 eV (31%) too low and the 3 recombinations 0.28 eV (22%) too high. In rev-vdW-DF2, 29 differences between them of over 0.2 eV (0.87 on average) were 58% off, and 86% had the right sign. So rev-vdW-DF2 missed our pass mark (0.2 eV and 25%, with differences under 50% off and 85% right in sign). RPBE met it. Trends between faces are barely tested. No measured case had a halogen, a precursor or a large ligand, or was on Mo or a silicide.", "A random 162 steps were searched again on PET-MAD alone, about three times as hard and from another seed. In rev-vdW-DF2 its top was over 0.1 eV lower (about 14% of a typical barrier) in 24, and that much higher in 11. Only 10 of the lower ones were converged saddles that lead to the products, and those were at most 0.5 eV lower.", "As a test of the program alone, VASP made r²SCAN+rVV10 single points on the same structures for 1099 steps of smaller fragments without spin. Its barriers differed from our DFT code's by a mean 0.004 eV (0.6% of their mean size), and by at most 0.03."], "outcome": "The top is a saddle that was converged on DFT's forces, with a negative curvature along its mode. DFT relaxations from its two sides gave the structures before and after it. Those could stop at 0.05 eV/Å, so either may be a shelf and no true minimum.", "top_above_the_reactants_eV": {"rev-vdW-DF2": 1.08, "r²SCAN+rVV10": 1.0, "optB88-vdW": 1.17, "RPBE": 1.14, "range": "0.17 eV, 15% of their mean size (0.17 eV without RPBE)"}, "reaction_energy_eV": {"rev-vdW-DF2": 0.78, "r²SCAN+rVV10": 0.81, "optB88-vdW": 0.8, "RPBE": 0.76, "range": "0.05 eV, 6% of their mean size (0.03 eV without RPBE)", "signs": "agree"}, "rates": {"about": "By transition-state theory, at kT/h over the highest in free energy of the top and the two sides, with no tunnelling, diffusion or count of equivalent paths. Where two fragments meet, a constant is per site, and is to be multiplied by both coverages. The adsorbate's atoms vibrate harmonically on a rigid slab, with imaginary modes and those under 50 cm⁻¹ raised to that, which understates the entropy of what is loosely bound.", "°C": [200, 300, 400], "forward": {"rev-vdW-DF2_zero_point_change_to_the_top_eV": -0.14, "rev-vdW-DF2_prefactor_over_the_top_at_300_°C_per_s": "3.9e+12", "log10_rate_constant_per_s": {"rev-vdW-DF2": [2.6, 4.4, 5.6], "r²SCAN+rVV10": [3.4, 5.1, 6.2], "optB88-vdW": [1.5, 3.5, 4.9], "RPBE": [1.9, 3.7, 5.1], "range": [1.9, 1.6, 1.3], "range_without_RPBE": [1.9, 1.6, 1.3]}}, "backward": {"rev-vdW-DF2_zero_point_change_to_the_top_eV": -0.07, "rev-vdW-DF2_prefactor_over_the_top_at_300_°C_per_s": "1.3e+12", "log10_rate_constant_per_s": {"rev-vdW-DF2": [9.7, 10.1, 10.4], "r²SCAN+rVV10": [10.9, 11.1, 11.2], "optB88-vdW": [8.9, 9.4, 9.8], "RPBE": [8.8, 9.4, 9.8], "range": [2.1, 1.7, 1.4], "range_without_RPBE": [2.0, 1.7, 1.4]}}}, "in_rev-vdW-DF2": {"apart": {"NH2*": "N to 2 Al", "O*": "O to 2 Al", "NH*": "N to 2 Al", "OH*": "O to 2 Al"}, "along_the_path": {"before": {"eV_against_the_top_on_the_structures_mesh": -0.15, "parting_N1–H3_Å": 1.06, "forming_H3–O4_Å": 1.77, "bonded": "N to 2 Al; O to 1 Al and 1 Cu"}, "top": {"eV_against_the_top_on_the_structures_mesh": 0.0, "parting_N1–H3_Å": 1.31, "forming_H3–O4_Å": 1.22, "bonded": "N to 2 Al; O to 1 Al and 1 Cu"}, "after": {"eV_against_the_top_on_the_structures_mesh": -0.09, "parting_N1–H3_Å": 1.72, "forming_H3–O4_Å": 1.02, "bonded": "N to 2 Al; O to 1 Al and 1 Cu"}}, "at_the_top": {"bonds_to_the_slab_Å": {"N1–Al(s)": [1.94, 1.94], "O4–Al(s)": [1.74], "O4–Cu(s)": [2.08]}, "own_bonds_Å": {"N1–H2": 1.03, "N1–H3": 1.31, "H3–O4": 1.22}, "bader_charge_e": -2.26, "bader_charges_e": {"N1": -1.76, "H2": 0.34, "H3": 0.54, "O4": -1.38}, "work_function_eV": {"clean": 4.09, "with_it": 4.24}, "d_band_centre_of_the_bonded_atoms_when_clean_eV": -3.45, "largest_move_of_a_slab_atom_Å": 0.62, "wavenumbers_cm-1": "1014i 209 268 415 463 530 623 669 868 1323 1457 3363", "structure_Å": "N1 0.00 0.00 1.40; H2 -0.19 0.47 2.30; H3 0.42 -1.23 1.58; O4 0.72 -2.40 1.44; Al(s) 1.29 0.81 0.21; Al(s) -1.48 -0.44 0.22; Cu(s) -0.69 -2.91 0.00; Al(s) 1.87 -2.73 0.17"}}, "run_times": ["a search for a fragment's poses with the learned potential PET-MAD (118 atoms): 292 s on 16 vCPUs (Intel Xeon).", "a search for a step's saddles with the learned potential PET-MAD (119 atoms): 395 s on 16 vCPUs (AMD EPYC).", "rev-vdW-DF2 search for a saddle and its ends in our DFT code, with the learned potential PET-MAD choosing the steps (119 atoms): 1,039 s on 16 vCPUs (Intel Xeon).", "rev-vdW-DF2 relaxation of a slab in our DFT code (115 atoms): 109 s on 16 vCPUs (Intel Xeon).", "rev-vdW-DF2 single point on a slab in our DFT code, with a search for lower electronic states, 3 runs (115 to 119 atoms): 61 to 696 s each on 16 vCPUs (AMD EPYC, Intel Xeon).", "r²SCAN+rVV10 single point on a slab in our DFT code, with a search for lower electronic states, 2 runs (115 to 119 atoms): 171 to 497 s each on 16 vCPUs (AMD EPYC, Intel Xeon).", "optB88-vdW single point on a slab in our DFT code, with a search for lower electronic states, 2 runs (115 to 119 atoms): 106 to 266 s each on 16 vCPUs (Intel Xeon).", "RPBE single point on a slab in our DFT code, with a search for lower electronic states, 2 runs (115 to 119 atoms): 43 to 100 s each on 16 vCPUs (AMD EPYC, Intel Xeon).", "searches for saddles and their ends with a learned potential, and not DFT (119 atoms): 16 s on one shared H100.", "rev-vdW-DF2 force constants of an adsorbate by finite differences in our DFT code (119 atoms): 410 s on 16 vCPUs (AMD EPYC)."]}